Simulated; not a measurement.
{"formula": "BaAuSF", "space_group": "Cmme", "property": "point defect", "of": {"defect": "Au vacancy"}, "method": {"name": "DD-RSH-CAM supercell at one k-point, with the atoms held where r²SCAN left them after a search in PBEsol, and corrected for its size", "program": "VASP 6.6.1, with our DFT code for the band gap and the permittivities, and pydefect 0.10.1 for the correction"}, "notes": ["Charges from +3 to −1 were calculated, in a supercell of 48 atoms whose images lie 9.9 Å apart. There, at one mean-value k-point, away from Γ, VASP relaxed 14 defect structures with PBEsol, and then, with r²SCAN, the best at each charge that the defect held. A relaxation stops, often at its first step in the second functional, once it is predicted to gain under 4 meV more in the first or 8 meV in the second, and that gain is counted. One that runs out of steps may have up to 50 meV left. The size correction (after Kumagai and Oba) uses a static permittivity of 10.0 to 11.9 by axis.", "Only the nearest neighbours are listed, so longer bonds may be left out.", "The remaining notes are on the crystal's structure and ground state.", "In our tests on compounds of Rh, Ir, Pd, Pt or Au with oxygen or a halogen, the gap in r²SCAN was typically 30 to 50% narrower than HSE06's, which may itself be too wide.", "With spin–orbit coupling a gap in r²SCAN is usually too narrow, so it needn't be nearer the real one than the gap without."], "caution": "Some of these results are doubtful; see the notes after them.", "values": {"host_band_gap_eV": 3.14, "stable_charges": [1, -1], "transition_levels": [{"charges": "+1/-1", "above_valence_band_eV": 0.32, "below_conduction_band_eV": 2.82}]}, "structure": {"cell": {"a": 6.247, "b": 6.217, "c": 9.185}, "sites": [["Ba", "4g", 0, 0.25, 0.3389], ["Au", "4e", 0.25, 0.25, 0], ["S", "4g", 0, 0.25, 0.8078], ["F", "4b", 0.25, 0, 0.5]], "relaxed_in": "r²SCAN", "starting_structure": "a guess, made by putting other elements into another crystal's structure, and relaxing or resizing it with learned potentials"}, "ground_state": {"method": "r²SCAN", "program": "our DFT code", "energy_above_hull_meV_per_atom": 0, "magnetic_order": "none"}, "notes_on_the_results": {"notes": ["VASP then ran DD-RSH-CAM on four of the defect's structures and on the perfect cell, with the atoms held. Those are the states that were stable in r²SCAN or might become so, and the hybrid hasn't tested any other charge. The valence-band top is the perfect cell's highest level, moved by r²SCAN's step from its k-point to the true top, and the gap of 3.1 eV is DD-RSH-CAM's by our DFT code. These values leave out spin–orbit coupling, which narrows the ground state's gap by 0.19 eV. DD-RSH-CAM's share of exact exchange falls from 100% at short range to 20% at long range, which is the inverse of the crystal's electronic permittivity, and is half way between at 0.4 Å. Where a band edge is made of d levels whose shell isn't full, DD-RSH-CAM's gap can be far too wide: by 1 to 3 eV in the monoxides from MnO to NiO (Liu et al., 2020, J. Phys.: Condens. Matter 32, 015502). In our tests it is 0.7 eV too wide in TiO₂, whose shell is empty, and in LiCoO₂, whose cobalt has no moment, it is 6.5 eV where HSE06 gives 4.2.", "As the Fermi level rises through the gap, the defect's charge goes from +1 to −1. (+1/−1) lies 0.32 eV above the valence-band top and 2.82 eV below the conduction-band bottom. It takes more than one electron at once (negative U), and there the charge 0 lies 0.26 eV higher.", "Counting from the valence-band top, the study from r²SCAN's energies, in HSE06's gap of 2.4 eV, has (0/−1) shallow, about 0.05 eV from the valence-band top by a hydrogen-like model.", "At a charge of −1, its 2 nearest S (at first 2.36 Å away) move about 0.2 Å outwards. At a charge of +1, one S atom nearby moves 1.3 Å towards the site, and then has 1 S at 2.14 Å and 1 Au at 2.33 Å, while one other S atom moves 1.3 Å towards the site.", "At a charge of +2, DD-RSH-CAM leaves a force of 0.8 eV/Å, net of any in the perfect cell, on an atom of a localised state that misses being stable by 0.12 eV, so that state might gain up to some tenths of an eV by relaxing."], "on_the_method": {"known_error": "This sort of defect wasn't checked systematically, but donors' levels deeper than 0.1 eV were 0.4 eV from measured ones on average, and anion vacancies' 0.2 eV."}}, "run_times": {"this_property": ["Our DFT code, r²SCAN DFPT permittivity and Born charges with their ground state (8 atoms, 72 k-points, further k-points of its own for the field's response): 32 s on 16 vCPUs (AMD EPYC).", "Our DFT code, RPA@r²SCAN dielectric matrix at one q-point with its ground state (8 atoms, 4 k-points, 744 empty bands, 150 eV screening cutoff): 20 s on 16 vCPUs (Intel Xeon).", "Our DFT code, DD-RSH-CAM single point (8 atoms, 75 k-points): 46 s on 16 vCPUs (Intel Xeon).", "Our DFT code, DD-RSH-CAM's screened stand-in single point with band energies (8 atoms, 75 k-points, bands at 2 k-points): 49 s on 16 vCPUs (Intel Xeon).", "Our DFT code, HSE06 single point with band energies (8 atoms, 75 k-points, bands at 2 k-points): 29 s on 16 vCPUs (AMD EPYC).", "Our DFT code, r²SCAN single point with band energies (8 atoms, 128 k-points, bands at 4 k-points): 15 s on 4 vCPUs (Intel Xeon).", "Our DFT code, r²SCAN DFPT Γ-point phonons, permittivity and Born charges with their ground state (8 atoms, 72 k-points, further k-points of its own for the field's response): 55 s on 16 vCPUs (AMD EPYC).", "pydefect, finite-size charge corrections, 19 runs: 2 to 3 s each on 4 vCPUs, summing to 40 s.", "Its runs, timed or not, include those on the perfect crystal, and the semilocal search for the defect's structures."]}}